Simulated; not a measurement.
{"material": "amorphous Al₃₇Zr₃₂Ge₃₁ oxide", "family": "optical oxide films and glasses", "design": {"base": "Al", "second": "Ge", "second_percent": 31, "third": "Zr", "third_percent": 32, "fourth": null, "fourth_percent": 0}, "nominal_atomic_percent": {"Al": 13.14, "Ge": 11.01, "O": 64.48, "Zr": 11.37}, "method": "One cell of this glass, which learned potentials quenched from the melt and DFT then relaxed. One cell's values scatter about the glass's. Springs kept the hot anions from pairing. So fast a quench leaves more disorder than a real glass has, and the composition may really crystallise or unmix. VASP then calculated the cells in r²SCAN+rVV10 at one k-point, without spin. A cell counts as relaxed if no force is over 0.15 eV/Å. A learned potential proposes how the ions follow a strain or a field, and directions in which it slides are pinned. That can leave one cell's modulus a fifth too high. The moduli are Voigt's averages, an upper bound. Neighbours are counted within 1.32 times the cation's usual distance to its three nearest anions, and their means are over the cations. The mean bond length averages each kind of bond's median. The formation energy is from the elements' crystals and molecules, whose runs had their own cutoff and k-meshes, with no correction. The electrons' responses are plain r²SCAN's. The spectrum is of independent electrons on a finer mesh, with the empty bands raised by HSE06's shift. Tauc's line is fitted where α is 30,000 to 200,000 per cm, and no gap is given where it ends well below the cells' lowest transitions. The index is at 633 nm, from ε∞ in a finite field, with that spectrum's dispersion.", "check_against_measurements": {"summary": "Against measurements on dense films and bulk glasses of oxides and oxynitrides, this method's mean error, and its root-mean-square error in a change, were: density 1% low and 5% (45 cases); Young's modulus 18% low and 21% (29 cases); index 1% high and 3% (34 cases); dielectric constant κ 3% low and 37% (76 cases); Tauc gap 13% low and 23% (31 cases, and 1 with no value). Over amorphous materials of all sorts, they were 1% high and 2% for 50 bond lengths, and 1% high and 13% for 53 coordination numbers. No formation energy or thermal conductivity was compared.", "properties": {"density": {"bar": "met", "least_change_taken_as_resolved": "12%"}, "Young's modulus": {"bar": "missed, with an error in a change of 21% (23% among films), against a bar of 11% and 64% for predicting no change", "least_change_taken_as_resolved": "26%"}, "refractive index": {"bar": "missed, with an error in a change of 4.1% among films, against a bar of 3.5% and 19% for predicting no change", "least_change_taken_as_resolved": "7%"}, "dielectric constant κ": {"bar": "missed, with an error in a change of 37% (45% among films), against a bar of 15% and 90% for predicting no change", "least_change_taken_as_resolved": "57%"}, "Tauc gap": {"bar": "missed, with an error in a change of 23%, against a bar of 9% and 39% for predicting no change", "least_change_taken_as_resolved": "26%"}, "mean bond length": {"bar": "missed, with an error in a change of 2.7% among films, against a bar of 2% and 22% for predicting no change", "least_change_taken_as_resolved": "4%"}, "mean coordination number": {"bar": "missed, with an error in a change of 13% (15% among films), against a bar of 10% and 69% for predicting no change", "least_change_taken_as_resolved": "17%"}}}, "known_limit": "In the comparison with measurements, five of nine films with much La or Zr had a calculated κ of 1.6 to 1.8 times the measured one, though two of LaLuO₃ had a third too little. So a rise in κ that comes from adding either may not be real.", "atoms_in_the_cell": {"Al": 14, "Ge": 11, "O": 65, "Zr": 11}, "density_g_per_cm3": 4.084, "mean_coordination": 4.917, "mean_bond_length_angstrom": 1.916, "formation_energy_ev_per_atom": -2.844, "static_dielectric_constant": 10.188, "refractive_index": 1.819, "tauc_gap_ev": 5.347, "electronic_dielectric_constant": 3.23, "hse06_gap_between_levels_at_gamma_ev": 4.988, "failures": ["It gave no elastic constants. They came out unstable, which this method's noise can cause."], "structure_from_the_learned_potential": {"cubic_cell_side_angstrom": 10.982, "positions_angstrom": {"Al": [[4.213, 9.129, 9.106], [7.577, 6.899, 4.036], [9.648, 5.561, 5.193], [10.955, 9.009, 6.71], [6.539, 9.042, 2.849], [0.834, 7.381, 3.753], [0.718, 1.528, 4.567], [3.633, 5.187, 3.833], [0.964, 10.205, 9.565], [9.772, 10.795, 0.164], [6.396, 4.215, 10.874], [10.114, 1.762, 8.79], [6.773, 1.05, 3.729], [1.69, 2.22, 9.964]], "Ge": [[8.179, 3.915, 2.631], [0.331, 3.892, 6.591], [3.788, 7.959, 2.821], [9.457, 7.994, 1.787], [6.293, 6.784, 8.979], [3.314, 3.593, 7.878], [1.631, 0.95, 1.576], [5.213, 5.163, 6.247], [7.517, 1.539, 10.258], [8.97, 0.562, 5.9], [1.997, 7.554, 9.986]], "O": [[7.179, 0.299, 9.104], [2.06, 5.865, 4.386], [2.673, 3.626, 9.523], [5.081, 7.74, 9.726], [8.649, 2.822, 9.452], [7.86, 4.366, 0.918], [10.254, 0.037, 9.42], [10.97, 2.558, 10.27], [8.584, 1.015, 0.535], [8.083, 5.236, 3.806], [9.961, 5.398, 9.49], [4.132, 6.612, 5.957], [6.163, 2.511, 10.627], [7.245, 10.56, 2.977], [10.01, 7.962, 7.8], [9.719, 6.56, 0.785], [7.292, 0.805, 5.471], [0.712, 3.257, 4.957], [2.089, 7.843, 2.569], [10.515, 8.41, 3.049], [4.522, 10.745, 6.066], [9.228, 9.12, 0.435], [0.905, 8.059, 5.509], [6.397, 8.119, 4.49], [1.941, 0.699, 9.184], [6.848, 5.16, 9.375], [8.678, 7.043, 5.445], [4.901, 4.782, 0.478], [0.827, 4.553, 0.963], [1.064, 9.938, 7.688], [2.431, 2.16, 0.581], [6.67, 9.622, 6.951], [9.405, 4.014, 6.151], [6.932, 4.939, 6.344], [7.831, 7.714, 9.094], [2.598, 6.406, 0.099], [2.032, 0.613, 5.335], [2.705, 9.188, 10.014], [0.398, 2.608, 7.771], [0.533, 10.949, 0.597], [3.541, 8.802, 7.456], [10.126, 0.901, 4.703], [3.79, 8.936, 4.394], [4.61, 4.752, 7.869], [10.681, 5.855, 3.741], [9.014, 1.58, 7.332], [4.574, 6.427, 3.066], [5.037, 1.203, 3.726], [0.111, 5.664, 6.383], [7.812, 7.77, 2.483], [2.846, 4.21, 2.572], [4.988, 8.958, 2.046], [6.223, 7.153, 7.235], [0.432, 8.437, 10.114], [0.966, 1.957, 2.865], [4.563, 4.222, 4.952], [1.878, 6.82, 8.417], [9.393, 9.838, 6.275], [2.132, 4.427, 6.879], [3.619, 1.984, 7.366], [4.533, 10.797, 8.687], [7.366, 2.567, 3.183], [6.37, 2.534, 7.498], [2.635, 10.83, 2.399], [9.877, 3.67, 2.28]], "Zr": [[9.709, 7.323, 9.817], [3.631, 0.025, 4.098], [6.013, 0.587, 7.462], [8.123, 8.245, 7.026], [10.006, 4.194, 0.129], [5.003, 8.61, 6.052], [0.803, 4.261, 3.025], [7.89, 3.648, 7.56], [2.063, 6.568, 6.47], [3.015, 4.498, 0.542], [2.815, 0.08, 7.345]]}}, "structure_relaxed_by_dft": {"cubic_cell_side_angstrom": 10.94, "positions_angstrom": {"Al": [[4.156, 9.062, 9.034], [7.578, 6.866, 4.009], [9.616, 5.532, 5.196], [10.885, 8.989, 6.68], [6.479, 8.961, 2.787], [0.831, 7.348, 3.751], [0.66, 1.511, 4.532], [3.642, 5.192, 3.859], [0.958, 10.159, 9.564], [9.733, 10.721, 0.18], [6.399, 4.168, 10.847], [10.086, 1.751, 8.796], [6.691, 1.061, 3.751], [1.7, 2.261, 9.872]], "Ge": [[8.18, 3.876, 2.646], [0.362, 3.886, 6.592], [3.757, 7.941, 2.693], [9.44, 7.927, 1.77], [6.207, 6.676, 8.921], [3.388, 3.625, 7.832], [1.677, 0.928, 1.523], [5.291, 5.298, 6.241], [7.469, 1.486, 10.251], [8.9, 0.585, 5.89], [1.977, 7.503, 10.006]], "O": [[7.127, 0.282, 9.05], [2.036, 5.845, 4.354], [2.721, 3.652, 9.476], [4.999, 7.658, 9.639], [8.619, 2.772, 9.478], [7.856, 4.332, 0.934], [10.202, 0.03, 9.401], [0.01, 2.549, 10.266], [8.527, 0.949, 0.58], [8.072, 5.202, 3.813], [9.869, 5.332, 9.408], [4.073, 6.652, 5.849], [6.124, 2.467, 10.654], [7.098, 10.5, 3.035], [9.937, 7.942, 7.764], [9.712, 6.49, 0.766], [7.207, 0.829, 5.499], [0.719, 3.229, 4.948], [2.04, 7.851, 2.54], [10.456, 8.383, 3.057], [4.461, 10.725, 6.01], [9.179, 9.048, 0.418], [0.901, 8.055, 5.493], [6.359, 8.043, 4.447], [1.928, 0.703, 9.156], [6.858, 5.082, 9.333], [8.66, 7.029, 5.425], [4.923, 4.807, 0.455], [0.86, 4.539, 0.981], [1.03, 9.9, 7.675], [2.446, 2.172, 0.542], [6.573, 9.568, 6.929], [9.419, 3.988, 6.159], [6.999, 4.913, 6.337], [7.744, 7.631, 9.02], [2.617, 6.397, 0.185], [1.956, 0.609, 5.334], [2.67, 9.151, 9.975], [0.448, 2.612, 7.804], [0.553, 10.86, 0.584], [3.465, 8.755, 7.379], [10.011, 0.916, 4.64], [3.838, 8.993, 4.238], [4.62, 4.865, 7.851], [10.63, 5.839, 3.735], [9.017, 1.595, 7.321], [4.522, 6.405, 2.998], [4.971, 1.326, 3.739], [0.134, 5.668, 6.373], [7.786, 7.713, 2.449], [2.881, 4.157, 2.611], [5.01, 8.817, 1.853], [6.124, 7.053, 7.152], [0.405, 8.378, 10.08], [1.022, 1.903, 2.852], [4.631, 4.288, 4.981], [1.866, 6.745, 8.443], [9.321, 9.816, 6.261], [2.172, 4.422, 6.832], [3.673, 1.988, 7.346], [4.476, 10.727, 8.634], [7.377, 2.531, 3.212], [6.358, 2.56, 7.571], [2.751, 10.775, 2.283], [9.88, 3.627, 2.296]], "Zr": [[9.643, 7.264, 9.739], [3.574, 0.122, 4.068], [5.93, 0.631, 7.438], [8.043, 8.222, 6.982], [9.99, 4.192, 0.153], [4.94, 8.623, 5.947], [0.841, 4.254, 3.046], [7.903, 3.655, 7.595], [2.066, 6.584, 6.483], [3.046, 4.466, 0.578], [2.759, 0.088, 7.316]]}}, "run_times": ["melt and quench on the learned potential PET-MAD-S 1.6 (with VASP's single points, to correct its pressure), 6 runs (96 to 104 atoms): 4,139 to 5,976 s each on 4 vCPUs (AMD EPYC, Intel Xeon).", "r²SCAN+rVV10 relaxation in VASP, 6 runs (96 to 104 atoms): 510 to 1,881 s each on 16 vCPUs (AMD EPYC, Intel Xeon).", "r²SCAN response to a field in VASP, 4 runs (96 to 101 atoms): 885 to 2,990 s each on 16 vCPUs (AMD EPYC, Intel Xeon).", "r²SCAN+rVV10 force constants in VASP, 4 runs (96 to 101 atoms): 689 to 1,395 s each on 16 vCPUs (AMD EPYC, Intel Xeon).", "r²SCAN+rVV10 elastic constants in VASP, 5 runs (96 to 104 atoms): 1,295 to 2,637 s each on 16 vCPUs (AMD EPYC).", "HSE06 levels in VASP, 4 runs (96 to 101 atoms): 159 to 307 s each on 16 vCPUs (AMD EPYC, Intel Xeon).", "r²SCAN optical spectrum in VASP, 4 runs (96 to 101 atoms): 440 to 1,104 s each on 16 vCPUs (AMD EPYC, Intel Xeon).", "r²SCAN+rVV10 elastic constants in VASP, with no result: 3,648 s on 16 vCPUs (Intel Xeon)."]}